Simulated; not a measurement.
{"formula": "Mg3Al2N4", "space_group": "C2/c", "property": "Seebeck coefficient against doping and temperature", "of": {"carriers": "holes"}, "method": {"name": "Boltzmann equation at a constant relaxation time, on HSE06's bands with spin–orbit coupling, as our own script fitted them to its levels and r²SCAN's", "program": "The DFT code and BoltzTraP2 26.3.1", "known_error": "In our only tests with gaps over 1 eV in r²SCAN, on three oxides and TiCoSb, whose gaps reach 2.2 eV, it fell short of all 14 measured coefficients, typically by a third."}, "notes": ["BoltzTraP2 interpolated the bands from 352 k-points that symmetry leaves distinct, and misses further points near the edges by about 1 meV.", "Each mass is that of one parabolic band with as many holes and the same conductivity or Seebeck coefficient.", "The values without an axis are for grains of all orientations side by side. In so low a symmetry the axes are the conductivity's principal ones, which are found anew at each doping and temperature.", "While one sign of carrier conducts, the coefficient depends on how the relaxation time changes with energy, and not on its length. The second set of values has scattering in proportion to the density of states, which in doped crystals missed measurements by more, nearly always falling short, and sometimes had the wrong sign.", "Doping only moves the Fermi level in the static crystal's bands, which is crude at 10²¹ per cm³. Phonon drag and polarons are left out, and whether the crystal can be so doped or so heated isn't calculated.", "The remaining notes are on the crystal's structure and ground state.", "The gap in r²SCAN is typically 20 to 30% too narrow, by our tests."], "caution": "Some of these results are doubtful; see the notes after them.", "values": {"net_doping_per_cm3": [1e+18, 1e+19, 1e+20, 1e+21], "seebeck_coefficient_microvolt_per_K": {"300 K": [658, 460, 263, 91], "600 K": [736, 538, 341, 153], "900 K": [784, 585, 388, 196]}, "seebeck_coefficient_with_scattering_by_density_of_states_microvolt_per_K": {"300 K": [626, 428, 232, 59], "600 K": [696, 498, 300, 110], "900 K": [739, 540, 342, 149]}, "seebeck_coefficient_by_axis_microvolt_per_K": {"best conducting": {"300 K": [641, 443, 246, 74], "600 K": [716, 517, 320, 134], "900 K": [763, 565, 367, 177]}, "second": {"300 K": [712, 513, 314, 123], "600 K": [779, 580, 382, 185], "900 K": [816, 618, 419, 222]}, "third": {"300 K": [701, 502, 304, 112], "600 K": [765, 567, 368, 172], "900 K": [805, 607, 409, 212]}}, "conductivity_over_relaxation_time_1e18_per_ohm_m_s": {"300 K": [0.018, 0.18, 1.7, 15], "600 K": [0.014, 0.14, 1.4, 13], "900 K": [0.012, 0.12, 1.2, 11]}, "conductivity_over_relaxation_time_by_axis_1e18_per_ohm_m_s": {"best conducting": {"300 K": [0.04, 0.4, 3.8, 27], "600 K": [0.028, 0.28, 2.7, 22], "900 K": [0.021, 0.21, 2.0, 17]}, "second": {"300 K": [0.0078, 0.078, 0.81, 10], "600 K": [0.0093, 0.093, 0.94, 9.8], "900 K": [0.0091, 0.091, 0.91, 9.1]}, "third": {"300 K": [0.0057, 0.057, 0.58, 6.8], "600 K": [0.0061, 0.061, 0.61, 6.1], "900 K": [0.0057, 0.057, 0.56, 5.5]}}, "fermi_level_below_the_valence_band_top_eV": {"300 K": [-0.14, -0.08, -0.02, 0.08], "600 K": [-0.34, -0.22, -0.09, 0.05], "900 K": [-0.55, -0.37, -0.19, 0.01]}, "conductivity_mass_in_electron_masses": {"300 K": [1.6, 1.6, 1.6, 1.9], "600 K": [2.0, 2.0, 2.0, 2.2], "900 K": [2.4, 2.4, 2.4, 2.6]}, "seebeck_mass_in_electron_masses": {"300 K": [3.6, 3.6, 3.5, 3.2], "600 K": [3.3, 3.3, 3.3, 3.1], "900 K": [3.2, 3.2, 3.1, 3.1]}, "highest_power_factor_over_relaxation_time_1e10_W_per_m_K2_s": {"300 K": 15, "600 K": 30, "900 K": 41}, "doping_at_that_power_factor_per_cm3": {"300 K": 4e+20, "600 K": 8e+20, "900 K": 1e+21}, "seebeck_coefficient_at_that_power_factor_microvolt_per_K": {"300 K": 161, "600 K": 171, "900 K": 196}, "gap_of_these_bands_eV": 4.09}, "structure": {"cell": {"a": 9.879, "b": 7.23, "c": 5.436, "beta": 90.19}, "sites": [["Mg", "4e", 0, 0.0986, 0.25], ["Mg", "8f", 0.1121, 0.3748, 0.0308], ["Al", "8f", 0.19, 0.1241, 0.6067], ["N", "8f", 0.1195, 0.3364, 0.4348], ["N", "8f", 0.1419, 0.0909, 0.9338]], "relaxed_in": "r²SCAN", "starting_structure": "a calculated one from the Alexandria database"}, "ground_state": {"method": "r²SCAN", "program": "dft", "energy_above_hull_meV_per_atom": 97, "magnetic_order": "none"}, "notes_on_the_results": {"notes": ["The bands are r²SCAN's, corrected by a fit to HSE06's own levels at 40 k-points. Near the edges the fit misses a point that is left out of it by about 1 meV, on average.", "The bands have a gap of 4.09 eV, against a gap of 3.47 eV in r²SCAN with spin–orbit coupling.", "Within 0.3 eV of their top, the valence bands have maxima at Γ (one valley) and at a point near k = (0.38, 0.25, −0.33) (4 valleys, 0.23 eV lower). Here k is in the reciprocal axes of the conventional cell. Valleys with a barrier of under 15 meV between them count as one.", "The highest power factor is sought among the dopings of 10¹⁷ to 10²¹ per cm³ that give the coefficient the carriers' own sign, and leave the Fermi level within 0.5 eV of the gap. At 900 K it is still rising at one of those limits."]}, "run_times": {"this_property": ["r²SCAN+SOC single point with band energies, 7 runs (18 atoms, 50 k-points): from 10 s (bands at 11 k-points) to 28 s (bands at 118 k-points) on 16 vCPUs (AMD EPYC), summing to 2.0 min.", "Gaussian-process model of a hybrid's correction to the bands, 3 runs: 2 s each on 4 vCPUs (AMD EPYC), summing to 6 s.", "HSE06+SOC single point with band energies, 2 runs (18 atoms, 3×3×3 k-mesh, light settings): 57 s (bands at 12 k-points) and 79 s (bands at 18 k-points) on 16 vCPUs (AMD EPYC).", "BoltzTraP2, band interpolation and Boltzmann transport (18 atoms, 10 bands, 352 irreducible k-points): 6 s on 4 vCPUs (AMD EPYC).", "BoltzTraP2, band interpolation and search for valleys (18 atoms, 10 bands, 352 irreducible k-points): 3 s on 4 vCPUs (AMD EPYC).", "Together these used 70 vCPU-minutes."]}}